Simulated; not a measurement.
{"property": "adsorption energy", "adsorbate": "NH3", "adsorbate_name": "ammonia", "adsorbate_formula": "H3N", "surface": "bare bixbyite In₂O₃(111)", "series": ["Adsorption of the hydrides of C, N, O and F on bare bixbyite In₂O₃(111), changing the element", "Adsorption of the hydrides of group 15 on bare bixbyite In₂O₃(111), changing the element", "Adsorption of NHx on bare bixbyite In₂O₃(111), changing the number of H", "Adsorption of NH3 on bare oxides, changing the oxide", "Adsorption of NH3 on bixbyite In₂O₃(111), changing how the surface is ended"], "definition": "The energy of the slab with one adsorbate, less those of the relaxed clean slab and the free adsorbate, so that a negative one means binding. It has no zero-point, thermal or spin–orbit term.", "method": "Plane-wave PAW DFT, with a dipole correction and Gaussian smearing of 0.01 eV, extrapolated to none. r²SCAN+rVV10 relaxed the slabs at a cutoff of 570 eV with the Γ point. rev-vdW-DF2, RPBE-D3, HSE06-D3 and ωB97M-V are self-consistent single points on those structures, at 510 eV (570 for ωB97M-V). D3 is the dftd3 library's, with zero damping for RPBE and Becke–Johnson damping for HSE06. The free adsorbate is in a box, at Γ. The DFT code's cutoffs are the middle of a smooth edge, and its single points have its search for lower electronic states. The slab's runs have no spin, and that with the adsorbate was tested for a magnetic state.", "slab": "The slab was cut from the bulk crystal, with 3 trilayers, of which the lowest is held. Its back is bare and relaxed. Its cell has 72 O and 48 In, and one adsorbate on one side, which is 0.56 per nm².", "search": "The learned potential PET-MAD with D3 proposed poses from 80 starts and 48 further moves. DFT took a few steps in 10 trials, and went on to relax 4. The search was for the whole molecule, and didn't look for its reactions, whose products may lie much lower. Starts were put in contact, so a barrier may lie between the gas and a structure here.", "known_errors": "Against 25 measured energies of small molecules on bare MgO, TiO₂ and ZnO, r²SCAN+rVV10 passed our check. It missed them by 0.12 eV on average (20% of their mean), always binding too strongly, and changes between like cases by 0.08 eV (23%). The other methods' errors in the energies were 9% in rev-vdW-DF2, 17% in RPBE-D3, 24% in HSE06-D3 and 19% in ωB97M-V. In 76 adsorptions of molecules on silicon and, less often, its oxide and nitride, mostly weak ones, the mean differences from our values corrected to CCSD(T) were 8% (0.05 eV) for r²SCAN+rVV10, 10% for rev-vdW-DF2, 12% for ωB97M-V, 15% for RPBE-D3 and 17% for HSE06-D3. In 70 random cases, two searches that were at least as thorough as this one differed by over 0.05 eV in five (by up to 1.2 eV, or about 50%), and in a sixth only one of them found a minimum with the molecule whole. So a lower structure is missed in a few per cent or more. In 25 cases, 1.3 to 2 times the area moved the energy by 0.02 eV on average (1%), and 0.19 at most. In 27 cases on nine crystalline faces, a slab half as thick again moved it by 0.01 eV on average (1%) and 0.08 at most, but on rutile TiO₂(110) the thickness moved it by up to 0.3 eV (12%).", "adsorption_energy_eV": {"r²SCAN+rVV10": -1.1, "rev-vdW-DF2": -0.95, "RPBE-D3": -0.85, "HSE06-D3": -1.05, "ωB97M-V": -1.07}, "agreement": "The 5 functionals agree on the sign. They span 0.25 eV, or 23% of r²SCAN+rVV10's value.", "log10_of_the_desorption_rate_per_s": {"about": "Only an estimate, which takes the binding energy for the barrier. Its prefactor of 1e15 per second is assumed, and could be off by two or three powers of ten. Each 0.1 eV of error in the energy is about another, and r²SCAN+rVV10 mostly binds too strongly, so the true rate is probably higher, and may lie outside the range. A reaction may come first.", "150 °C": {"r²SCAN+rVV10": 2, "range_over_the_functionals": [2, 5]}, "300 °C": {"r²SCAN+rVV10": 5, "range_over_the_functionals": [5, 8]}}, "in_r²SCAN+rVV10": {"geometry": {"about": "A bond here is a distance within 0.4 Å of the sum of two covalent radii, or 0.3 Å with H.", "binding": "Its N is bonded to 1 In of the surface.", "bonds_to_the_surface": {"adsorbate N (which had bonds to 3 H) to surface In (which had bonds to 5 O)": {"ang": [2.33], "bond_index_ICOBI": [0.34]}}, "height_of_its_lowest_N_over_the_outermost_O_ang": 1.27, "its_most_changed_bonds_free_and_adsorbed_ang": {"N–H": [[1.013, 1.016], [1.013, 1.015], [1.013, 1.013]]}, "angles_free_and_adsorbed_deg": {"at its bonded N": [[106.4, 106.5, 106.5], [107.7, 108.8, 109.0]]}, "largest_move_in_the_slab_but_for_H_ang": {"In": 0.13}, "shortest_distance_to_its_periodic_images_ang": 12.68}, "parts_of_the_energy_eV": {"straining_the_slab": 0.1, "straining_the_adsorbate": 0.01, "joining_the_two_in_those_shapes": -1.21}, "rVV10's_term_within_the_whole_eV": -0.13, "bader_charges_e": {"net_on_the_adsorbate's_atoms": 0.11, "at_its_closest_bonds_before_and_after": {"adsorbate N (which had bonds to 3 H)": [-1.05, -1.12], "surface In (which had bonds to 5 O)": [1.9, 1.94]}}, "dipole_of_the_free_adsorbate_debye": 1.5, "shift_of_the_vacuum_level_on_adsorption_eV": -0.5, "vibrations": {"about": "Harmonic and unscaled. The slab is fixed. Modes against the surface are rough, and those under 100 cm⁻¹ aren't listed.", "free_per_cm": [3594, 3594, 3467, 1668, 1667, 1039], "adsorbed_per_cm": [3585, 3559, 3440, 1665, 1628, 1146, 531, 514, 282, 120], "change_of_zero_point_energy_on_adsorption_eV": 0.1}, "other_relaxed_structures": [{"binding": "Its N is bonded to 1 In of the surface.", "closest_bonds": ["adsorbate N (which had bonds to 3 H) to surface In (which had bonds to 5 O), 2.36 Å"], "energy_from_the_same_zero_eV": -1.05}], "structure": {"about": "In Å, from the slab's nearest atom, with z along the outward normal.", "cell_ang": [[14.324, 0.0, 0.0], [-7.162, 12.405, 0.0], [0.0, 0.0, 25.0]], "adsorbate": ["N 0.47 -0.21 2.27", "H 0.39 0.74 2.61", "H 1.31 -0.62 2.66", "H -0.33 -0.73 2.61"], "nearest_atoms_of_the_slab": ["In 0.00 0.00 0.00", "O -0.13 2.14 0.55", "O -1.86 -0.89 0.51", "O 0.40 -2.23 -0.37", "O 1.96 0.66 -0.61", "In 1.86 2.84 0.13", "In 3.95 0.15 0.02", "In -1.74 -2.79 -0.34", "In 2.13 -3.37 -0.34", "In -1.94 3.16 0.14"]}}, "orbital_levels_from_the_vacuum_eV": {"about": "A thin slab's edges differ from a thick crystal's, and may be those of either face. An empty level within 1.2 eV of the vacuum is left out.", "r²SCAN+rVV10": {"clean_slab_over_the_whole_zone": {"highest_filled": -6.5, "lowest_empty": -5.09}, "free_adsorbate": {"highest_filled": -6.49}, "with_the_adsorbate_on_the_mesh": {"highest_filled": -6.01, "lowest_empty": -4.57, "shares_of_those_on_the_adsorbate": [0.0, 0.01]}}, "HSE06": {"clean_slab_over_the_whole_zone": {"highest_filled": -7.18, "lowest_empty": -4.79}, "free_adsorbate": {"highest_filled": -7.36}, "with_the_adsorbate_on_the_mesh": {"highest_filled": -6.7, "lowest_empty": -4.28, "shares_of_those_on_the_adsorbate": [0.0, 0.01]}}}, "runs_below": "They are those on the slab with its adsorbate, and any that ran out of memory. The references' had like inputs, and are left out with their warnings. The first steps were stopped after six on purpose, which the DFT code can call a failure.", "run_times": ["search for poses with the learned potential PET-MAD-S 1.6.0 and D3 (124 atoms): 1,366 s on 16 vCPUs (AMD EPYC).", "r²SCAN+rVV10 first steps from several poses in the DFT code, 3 runs (124 atoms): 258 to 538 s each on 8 vCPUs (AMD EPYC).", "r²SCAN+rVV10 relaxation, 2 runs (124 atoms): 48 to 110 s each on 8 vCPUs (AMD EPYC).", "r²SCAN+rVV10 forces at displaced structures, for vibrations, in the DFT code (124 atoms): 1,030 s on 8 vCPUs (AMD EPYC).", "r²SCAN+rVV10 single point, 2 runs (124 atoms): 199 to 325 s each on 8 vCPUs (AMD EPYC).", "rev-vdW-DF2 and RPBE single points (124 atoms): 56 s on 8 vCPUs (AMD EPYC).", "HSE06 single point (124 atoms): 16 s on one H200.", "ωB97M-V single point (124 atoms): 32 s on one H200."]}